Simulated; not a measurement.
{"material": "amorphous SiO₂/largely crystalline HfO₂ with an oxide layer of 75% In and 25% Ti", "family": "dipole layers between amorphous silica and largely crystalline hafnia", "design": {"dopant": "In", "codopant": "Ti", "share": 25}, "added_cations_1e14_per_cm2": {"In": 5.44, "Ti": 1.81}, "method": "Learned potentials made this structure. NEP89 quenched the two films, and PET-MAD relaxed them, and then, with every mass set to 25 u, melted the middle of the stack at 5000 K, held it at 3200 K for 4.5 ps, cooled it to 1400 K in 9 ps and then to 100 K, and relaxed it. r²SCAN at 500 eV (PAW, Γ point, dipole correction) then relaxed it for up to 12 steps, towards 0.12 eV/Å. Atoms tagged 0 stayed where the potentials put them, and those tagged 2 moved as one body. The undoped stacks' and crystalline oxides' values were calculated beforehand in the DFT code, with the same PAW files. A threshold shift is the vacuum step of a blank, which is the same stack with a layer of HfO₂, less this stack's.", "check_against_measurements": "This method missed its check: for six elements, differences between mean shifts were 0.32 V off, where 0.25 was allowed and predicting no change gives 0.44. That supports a large change's direction, and not its size. The other quantities are unchecked. No measured shift was compared for In. Measured with Ti alone, in other stacks: about +0.25 V for 1 nm of its oxide (Maeng et al., Applied Physics Letters 96, 082905, 2010).", "limits": "There is no silicon channel, gate metal or fixed charge, and the layer was put at the interface by hand. The potentials have no explicit long-range electrostatics. PET-MAD's energies favour large dipoles more than r²SCAN's do, so it probably exaggerates differences between layers. The slab's free faces can set its gap. The melt's height is fixed by an assumed volume for each oxide, which the added thickness mostly repeats.", "note": "This is one small glass. Its step scatters from glass to glass by 0.6 to 1.2 V, depending on the layer, so only the mean of many is a prediction. A state's shares are as the DFT code divides it among the atoms, and another division would give other shares.", "zero_of_the_shifts": "The blank only adds HfO₂ to HfO₂, which should shift nothing, yet its vacuum step lies 0.26 ± 0.05 V from that of the stack with no layer, for an unknown cause. So the zero of these shifts is unsure by about that much, and those from the blank were mostly more negative than the measured ones. This layer's mean shift is negative from the blank and positive from the stack with no layer, so the calculation doesn't show which way it moves a threshold.", "threshold_shift_of_all_cells_V": {"mean": -0.043, "standard_error": 0.065, "cells": 127, "mean_from_the_stack_with_no_layer": 0.22}, "r2SCAN": {"vacuum_step_hafnia_less_silica_eV": -0.566, "slab_gap_eV": 3.432, "highest_filled_state_shares": {"O": 0.96, "Si": 0.0, "Hf": 0.04, "Ti": 0.0, "In": 0.0}, "lowest_empty_state_shares": {"O": 0.52, "Si": 0.03, "Hf": 0.07, "Ti": 0.09, "In": 0.29}, "threshold_shift_V": -0.35, "largest_force_left_eV_per_angstrom": 0.091, "dopants": {"In": {"effective_coordination_number": 4.37, "oxygen_bond_angstrom": 2.099, "share_of_its_oxygens_on_Si": 0.36, "share_of_its_oxygens_on_Hf": 0.59}, "Ti": {"effective_coordination_number": 4.97, "oxygen_bond_angstrom": 1.924, "share_of_its_oxygens_on_Si": 0.18, "share_of_its_oxygens_on_Hf": 0.73}}, "Si_O_Si_bridges": 41, "oxygens_on_one_Si": 13, "O_O_bonds": 0}, "structure_from_the_learned_potentials": {"cell_angstrom": [10.5, 10.5, 29.0], "elements": "O O O O O O O O O O Si O O Si O Si O Si Si Si O O Si O Si Si O O O O O O O O O Si Si Si Si O O O O Si Si Si Si O O O O O O Si O Si Si Si O Si Si O O O Si O O O O O O O O O Hf O O Hf O O O O Hf Hf O Hf Hf O O O O O O O Hf Hf Hf O O O Hf O O O O Hf O O O O O Hf Hf O O O O Hf O O O Hf Hf O O Hf Hf O O O Hf O Hf O O Hf Hf O Hf O Hf O O O Ti In O O O In O O In O In Ti In O O O O O In O O", "tags": "111111010110011001101100110001111110100000001100101011010100010101000000212212122222111121121111122112211112221212222211212122112222211111212211111111111111111111111", "positions_angstrom": [[3.108, 8.077, 12.068], [7.213, 8.606, 12.746], [9.505, 9.914, 11.101], [0.758, 0.85, 10.626], [5.431, 9.672, 14.629], [9.962, 5.031, 11.296], [4.453, 9.65, 6.9], [6.306, 2.063, 16.286], [8.537, 1.467, 6.451], [8.388, 7.077, 10.735], [3.286, 6.485, 12.125], [7.376, 3.233, 5.138], [0.946, 4.693, 7.14], [4.568, 1.459, 11.617], [5.511, 0.368, 10.797], [6.876, 3.673, 9.061], [5.668, 2.308, 6.663], [8.469, 1.721, 14.028], [1.731, 2.266, 10.495], [7.638, 4.477, 6.179], [7.615, 4.616, 10.131], [7.015, 2.09, 9.463], [7.037, 1.801, 5.923], [3.736, 7.984, 8.958], [0.704, 4.617, 12.291], [10.213, 10.239, 9.682], [4.227, 7.091, 6.552], [0.634, 2.072, 6.731], [2.06, 8.692, 7.033], [7.769, 8.559, 15.273], [4.201, 5.966, 13.367], [4.036, 6.02, 10.704], [9.974, 7.25, 16.233], [1.231, 3.195, 11.666], [7.516, 0.413, 13.942], [10.15, 5.696, 7.163], [8.964, 8.543, 16.36], [1.544, 3.213, 7.469], [5.978, 0.838, 9.31], [6.539, 0.26, 5.546], [0.088, 8.867, 8.865], [5.784, 6.479, 8.528], [7.687, 3.846, 7.677], [4.573, 2.698, 7.789], [7.086, 7.334, 11.732], [4.846, 7.064, 9.749], [0.469, 8.68, 7.283], [9.09, 5.178, 6.038], [5.88, 7.81, 10.733], [5.279, 3.87, 8.703], [0.974, 10.239, 13.086], [10.352, 9.984, 6.508], [3.165, 1.688, 10.818], [10.411, 0.366, 12.134], [9.738, 0.863, 8.638], [6.964, 9.392, 14.129], [5.798, 6.813, 6.921], [8.918, 5.634, 10.203], [4.536, 1.378, 8.745], [9.944, 0.983, 7.037], [3.575, 8.362, 7.37], [9.782, 9.905, 16.384], [6.461, 5.6, 6.092], [5.378, 2.802, 11.832], [6.073, 9.755, 6.762], [9.507, 1.535, 12.764], [9.519, 5.755, 8.657], [6.605, 8.215, 6.61], [3.15, 3.108, 7.128], [6.627, 10.364, 8.178], [1.504, 2.949, 9.057], [10.481, 7.232, 6.766], [4.555, 1.173, 22.045], [2.807, 5.076, 20.246], [1.052, 7.894, 23.434], [1.05, 9.148, 21.851], [8.284, 0.265, 18.33], [6.301, 5.309, 22.334], [4.689, 5.496, 17.955], [1.055, 6.422, 22.047], [6.301, 3.935, 23.804], [8.049, 9.15, 21.852], [9.802, 5.311, 22.334], [4.554, 2.642, 23.436], [6.528, 2.635, 19.649], [1.035, 3.901, 19.63], [9.843, 1.242, 17.359], [5.73, 7.751, 19.141], [8.052, 6.425, 22.044], [6.017, 5.204, 20.284], [2.847, 8.687, 15.22], [1.055, 3.896, 21.854], [3.148, 7.94, 19.938], [6.395, 10.247, 20.166], [4.341, 6.328, 19.759], [1.174, 9.135, 19.704], [9.823, 6.506, 18.468], [2.804, 1.495, 23.862], [2.802, 3.936, 23.813], [2.608, 2.757, 19.054], [6.536, 1.239, 18.098], [9.797, 1.496, 23.862], [2.804, 6.746, 23.862], [3.278, 9.46, 17.816], [9.263, 4.515, 16.001], [6.42, 6.533, 17.569], [3.562, 0.736, 16.036], [6.302, 9.186, 23.81], [8.053, 1.178, 22.036], [4.552, 6.424, 22.043], [2.746, 10.45, 20.22], [9.8, 0.06, 22.335], [2.66, 1.068, 17.802], [6.301, 6.744, 23.861], [9.802, 6.746, 23.86], [4.558, 9.149, 21.849], [4.549, 3.897, 21.853], [2.802, 0.06, 22.334], [4.085, 0.804, 13.042], [9.846, 5.144, 20.187], [1.051, 1.173, 22.051], [4.518, 9.514, 19.516], [4.554, 7.894, 23.434], [9.877, 10.276, 20.289], [2.802, 9.187, 23.803], [8.052, 2.644, 23.43], [0.69, 4.187, 15.871], [5.063, 7.447, 16.263], [8.052, 3.902, 21.848], [6.307, 1.493, 23.859], [8.051, 7.894, 23.435], [9.801, 3.938, 23.806], [6.304, 0.057, 22.334], [9.982, 2.644, 19.36], [0.63, 4.952, 17.942], [8.225, 3.776, 19.571], [8.255, 9.274, 19.727], [5.772, 9.882, 17.464], [1.052, 2.646, 23.438], [9.189, 1.87, 15.467], [2.803, 5.308, 22.339], [9.797, 9.187, 23.807], [9.728, 7.837, 19.932], [1.047, 7.703, 18.261], [4.489, 9.257, 16.32], [5.772, 4.416, 12.988], [8.206, 8.03, 17.794], [4.547, 1.188, 18.779], [0.473, 4.308, 13.853], [1.564, 7.594, 16.298], [4.578, 3.667, 14.562], [8.16, 2.764, 17.69], [4.926, 1.655, 14.818], [2.186, 5.63, 15.828], [2.91, 9.57, 13.376], [7.702, 3.625, 15.966], [4.513, 3.09, 19.9], [6.922, 5.985, 12.566], [1.101, 2.373, 16.749], [1.835, 5.751, 12.11], [0.916, 0.183, 18.268], [8.001, 5.441, 18.39], [4.268, 5.518, 15.521], [7.539, 3.082, 14.031], [6.554, 5.085, 16.041]]}, "structure_after_r2SCAN": {"cell_angstrom": [10.5, 10.5, 29.0], "elements": "O O O O O O O O O O Si O O Si O Si O Si Si Si O O Si O Si Si O O O O O O O O O Si Si Si Si O O O O Si Si Si Si O O O O O O Si O Si Si Si O Si Si O O O Si O O O O O O O O O Hf O O Hf O O O O Hf Hf O Hf Hf O O O O O O O Hf Hf Hf O O O Hf O O O O Hf O O O O O Hf Hf O O O O Hf O O O Hf Hf O O Hf Hf O O O Hf O Hf O O Hf Hf O Hf O Hf O O O Ti In O O O In O O In O In Ti In O O O O O In O O", "tags": "111111010110011001101100110001111110100000001100101011010100010101000000212212122222111121121111122112211112221212222211212122112222211111212211111111111111111111111", "positions_angstrom": [[3.009, 8.031, 11.953], [7.225, 8.605, 12.629], [9.455, 9.894, 11.064], [0.736, 0.807, 10.611], [5.288, 9.555, 14.426], [9.959, 5.008, 11.243], [4.453, 9.65, 6.9], [6.18, 1.96, 16.142], [8.537, 1.467, 6.451], [8.369, 7.065, 10.691], [3.244, 6.448, 12.062], [7.376, 3.233, 5.138], [0.946, 4.693, 7.14], [4.524, 1.45, 11.556], [5.508, 0.359, 10.786], [6.876, 3.673, 9.061], [5.668, 2.308, 6.663], [8.346, 1.678, 13.921], [1.701, 2.227, 10.474], [7.638, 4.477, 6.179], [7.609, 4.609, 10.127], [7.018, 2.088, 9.452], [7.037, 1.801, 5.923], [3.736, 7.984, 8.958], [0.666, 4.56, 12.25], [10.196, 10.228, 9.674], [4.227, 7.091, 6.552], [0.634, 2.072, 6.731], [2.06, 8.692, 7.033], [7.606, 8.507, 15.151], [4.19, 5.978, 13.297], [3.99, 5.97, 10.643], [9.827, 7.132, 15.983], [1.195, 3.128, 11.657], [7.378, 0.385, 13.843], [10.15, 5.696, 7.163], [8.846, 8.429, 16.176], [1.544, 3.213, 7.469], [5.978, 0.838, 9.31], [6.539, 0.26, 5.546], [0.088, 8.867, 8.865], [5.784, 6.479, 8.528], [7.687, 3.846, 7.677], [4.573, 2.698, 7.789], [7.068, 7.298, 11.686], [4.817, 7.034, 9.735], [0.469, 8.68, 7.283], [9.09, 5.178, 6.038], [5.835, 7.772, 10.728], [5.279, 3.87, 8.703], [0.894, 10.204, 13.066], [10.352, 9.984, 6.508], [3.131, 1.632, 10.736], [10.346, 0.337, 12.105], [9.738, 0.863, 8.638], [6.846, 9.353, 13.995], [5.798, 6.813, 6.921], [8.907, 5.624, 10.185], [4.536, 1.378, 8.745], [9.944, 0.983, 7.037], [3.575, 8.362, 7.37], [9.676, 9.783, 16.215], [6.461, 5.6, 6.092], [5.302, 2.811, 11.766], [6.073, 9.755, 6.762], [9.417, 1.506, 12.689], [9.519, 5.755, 8.657], [6.605, 8.215, 6.61], [3.15, 3.108, 7.128], [6.627, 10.364, 8.178], [1.504, 2.949, 9.057], [10.481, 7.232, 6.766], [4.394, 0.963, 21.851], [2.656, 4.894, 20.053], [0.892, 7.684, 23.241], [0.889, 8.938, 21.658], [8.14, 0.096, 18.144], [6.141, 5.1, 22.14], [4.547, 5.367, 17.718], [0.894, 6.213, 21.853], [6.14, 3.725, 23.611], [7.888, 8.94, 21.658], [9.641, 5.102, 22.14], [4.394, 2.433, 23.242], [6.4, 2.413, 19.503], [0.889, 3.711, 19.467], [9.709, 1.108, 17.242], [5.613, 7.562, 18.98], [7.891, 6.216, 21.85], [5.854, 4.964, 20.069], [2.734, 8.54, 15.045], [0.895, 3.687, 21.661], [3.003, 7.745, 19.699], [6.242, 10.06, 19.976], [4.189, 6.136, 19.547], [1.011, 8.98, 19.521], [9.669, 6.332, 18.303], [2.643, 1.285, 23.668], [2.641, 3.726, 23.619], [2.468, 2.578, 18.895], [6.396, 1.068, 17.929], [9.637, 1.286, 23.668], [2.644, 6.537, 23.668], [3.138, 9.305, 17.61], [9.157, 4.423, 15.919], [6.312, 6.436, 17.361], [3.422, 0.598, 15.85], [6.141, 8.977, 23.616], [7.892, 0.968, 21.842], [4.392, 6.215, 21.849], [2.597, 10.257, 20.023], [9.639, -0.15, 22.141], [2.51, 0.91, 17.627], [6.14, 6.534, 23.667], [9.642, 6.536, 23.666], [4.398, 8.939, 21.656], [4.389, 3.688, 21.66], [2.641, -0.149, 22.14], [3.987, 0.786, 12.948], [9.688, 4.954, 19.998], [0.891, 0.963, 21.858], [4.373, 9.318, 19.318], [4.393, 7.684, 23.24], [9.712, 10.08, 20.09], [2.642, 8.977, 23.609], [7.892, 2.434, 23.237], [0.582, 4.073, 15.784], [4.959, 7.342, 16.084], [7.892, 3.692, 21.655], [6.146, 1.283, 23.665], [7.891, 7.685, 23.242], [9.64, 3.728, 23.612], [6.144, -0.152, 22.14], [9.834, 2.466, 19.176], [0.521, 4.814, 17.805], [8.05, 3.622, 19.404], [8.091, 9.085, 19.538], [5.636, 9.715, 17.3], [0.892, 2.436, 23.245], [9.057, 1.803, 15.359], [2.642, 5.098, 22.145], [9.637, 8.978, 23.613], [9.53, 7.625, 19.777], [0.838, 7.589, 18.063], [4.359, 9.134, 16.125], [5.744, 4.395, 12.978], [8.085, 7.881, 17.598], [4.402, 1.017, 18.591], [0.349, 4.23, 13.781], [1.388, 7.521, 16.106], [4.41, 3.621, 14.441], [8.011, 2.626, 17.557], [4.768, 1.63, 14.715], [2.028, 5.546, 15.702], [2.85, 9.535, 13.265], [7.605, 3.544, 15.866], [4.39, 2.905, 19.719], [6.91, 5.954, 12.522], [0.982, 2.235, 16.611], [1.821, 5.668, 12.103], [0.773, 0.038, 18.112], [7.836, 5.29, 18.211], [4.097, 5.441, 15.423], [7.437, 3.046, 13.913], [6.452, 5.0, 15.836]]}, "run_times": ["melt and quench of 2 cells with the learned potential PET-MAD, 64 runs (165 atoms): 2,012 to 5,506 s each on 4 vCPUs (AMD EPYC, Intel Xeon).", "r²SCAN relaxation, 127 runs (165 atoms): 102 to 1,129 s each on 16 vCPUs (AMD EPYC, Intel Xeon).", "HSE06 single point, 4 runs (165 atoms): 474 to 1,427 s each on 16 vCPUs (AMD EPYC, Intel Xeon)."]}